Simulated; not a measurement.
{"formula": "Ba3Sc2O5F2", "space_group": "I4/mmm", "property": "surface energy and band edges", "of": {"face": "(0 0 1)", "termination": "F, with Ba at 0.55 Å beneath it as cut"}, "method": {"name": "r²SCAN on a slab, with HSE06 for the band edges that are marked so", "program": "dft", "known_error": "In our tests on ten faces, ionisation energies were on average 0.4 eV off in HSE06 and 0.8 in r²SCAN, and up to 1.1 and 1.7 too low (MgO), and seven faces' affinities 0.3 and 0.4 eV off on average, and up to 0.9 and 1.2; the surface energy is untested."}, "notes": ["The cut breaks 11.6 Ba–F (2.75 Å) bonds per nm², for the two new faces together.", "The slab is bare and stoichiometric. A learned potential (PET-OMat) chose its cut and starting positions, from which r²SCAN relaxed it, with its middle held. A reconstruction may have been missed.", "The remaining notes are on the crystal's structure and ground state.", "The gap in r²SCAN is typically 20 to 30% too narrow, by our tests."], "structure": {"cell": {"a": 4.154, "c": 22.146}, "sites": [["Ba", "2a", 0, 0, 0], ["Ba", "4e", 0, 0, 0.1755], ["Sc", "4e", 0, 0, 0.4097], ["O", "2b", 0, 0, 0.5], ["O", "8g", 0, 0.5, 0.1014], ["F", "4e", 0, 0, 0.2998]], "relaxed_in": "r²SCAN", "starting_structure": "a calculated one, made by putting other elements into a structure from the Materials Project or the Crystallography Open Database and relaxing it with the learned potential PET-OMat", "slab": {"atoms": 24, "thickness_A": 22.1, "surface_cell": {"a": 4.15, "b": 4.15, "gamma": 90.0}}}, "values": {"surface_energy_J_per_m2": 0.31, "ionisation_energy_eV": 3.52, "electron_affinity_eV": -0.93, "ionisation_energy_hse06_eV": 4.17, "electron_affinity_hse06_eV": -1.3, "tensile_surface_stress_averaged_over_directions_N_per_m": 0.7, "outer_atoms_move_out_from_slab_middle_A": {"F": -0.08}}, "ground_state": {"method": "r²SCAN", "program": "dft", "energy_above_hull_meV_per_atom": 0, "magnetic_order": "none"}, "notes_on_the_results": {"notes": ["The slab's lowest empty level lies 1.3 eV below the crystal's conduction band. It isn't counted as a state of the face, since it is bound by under 0.7 eV, if at all, and so probably spreads into the vacuum."]}, "run_times": {"this_property": ["The learned potential PET-OMat, first guess at the structure, which DFT may not use (12 atoms): 15 s on 4 vCPUs (AMD EPYC).", "The learned potential PET-OMat, screening and relaxations of candidate slabs, 2 runs (at most 128 atoms): 52 s (1 face) and 5.4 min (13 faces) on 16 vCPUs (AMD EPYC).", "r²SCAN relaxation in a fixed cell, 2 runs (16 k-points, cell with vacuum): 16 s (12 atoms, 6 steps) and 19 s (24 atoms, 2 steps) on 4 vCPUs (AMD EPYC).", "r²SCAN relaxation in a fixed cell, 2 runs (4 k-points, cell with vacuum): 20 s (60 atoms, 6 steps) and 42 s (96 atoms, 5 steps) on 16 vCPUs (AMD EPYC).", "r²SCAN single point, 6 runs: from 7 s (12 atoms, 9 k-points, cell with vacuum) to 31 s (60 atoms, 3 k-points, cell with vacuum) on 4 vCPUs (AMD EPYC), summing to 85 s.", "r²SCAN single point, 2 runs (5 k-points, cell with vacuum): 16 s (60 atoms) and 29 s (96 atoms) on 16 vCPUs (AMD EPYC).", "r²SCAN single point with band energies, 2 runs (cell with vacuum): 15 s (24 atoms, 25 k-points, bands at 23 k-points) and 68 s (96 atoms, 5 k-points, bands at 15 k-points) on 16 vCPUs (AMD EPYC).", "r²SCAN single point with band energies, 2 runs (12 atoms, bands at 1 k-point): 6 s (25 k-points) and 6 s (49 k-points) on 4 vCPUs (AMD EPYC).", "HSE06 single point with band energies (12 atoms, 25 k-points, bands at 2 k-points): 5 s on 16 vCPUs (AMD EPYC).", "HSE06 single point, 2 runs (cell with vacuum): 10 s (12 atoms, 9 k-points) and 58 s (60 atoms, 3 k-points) on 16 vCPUs (AMD EPYC).", "Together these used 3.0 vCPU-hours.", "These runs were for 2 cuts of its faces together."]}}